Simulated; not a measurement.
{"formula": "C8H8N2O3", "space_group": "P-1", "property": "electric field gradients and quadrupole couplings", "method": {"name": "r²SCAN+rVV10", "program": "dft", "known_error": "In our tests on 74 crystals, 83 quadrupole couplings of various elements lay typically 10% from the measured ones, and within 25% four times in five, though small ones can be far off."}, "notes": ["The gradients are for atoms at rest. Vzz is the tensor's principal value of largest size. A coupling is the size of eQVzz/h, for the isotope's tabulated quadrupole moment Q (Stone, IAEA, INDC(NDS)-0833, 2021). A site's number counts its element's sites in the structure's order.", "Our tests had no ²H, and no ¹⁴N in a molecule. Where water or a CH₃, NH₃ or NH₄ group turns, a measured coupling is an average, and can be far smaller.", "The remaining notes are on the crystal's structure and ground state.", "In a crystal of molecules, the gap in r²SCAN+rVV10 was typically 35 to 45% narrower than by G₀W₀ in our tests."], "caution": "Some of these results are doubtful; see the notes after them.", "structure": {"cell": {"a": 4.417, "b": 8.608, "c": 10.603, "alpha": 70.96, "beta": 87.37, "gamma": 89.64}, "sites": [["C", "2i", 0.0113, 0.2345, 0.1542], ["C", "2i", 0.0857, 0.2171, 0.2854], ["C", "2i", 0.135, 0.1331, 0.0867], ["C", "2i", 0.25, 0.5864, 0.7774], ["C", "2i", 0.2899, 0.0996, 0.354], ["C", "2i", 0.3342, 0.0144, 0.1563], ["C", "2i", 0.413, -0.0011, 0.287], ["C", "2i", 0.4766, 0.4578, 0.7729], ["H", "2i", 0.0696, 0.6564, 0.5804], ["H", "2i", 0.0742, 0.1466, -0.0142], ["H", "2i", 0.1723, 0.3672, 0.5921], ["H", "2i", 0.1779, 0.658, 0.3826], ["H", "2i", 0.3023, 0.6032, 0.971], ["H", "2i", 0.3427, 0.0889, 0.4551], ["H", "2i", 0.43, 0.9284, 0.1105], ["H", "2i", 0.4267, 0.0955, 0.6651], ["O", "2i", 0.0006, 0.6893, 0.4282], ["O", "2i", 0.3682, 0.5994, 0.1272], ["O", "2i", 0.4921, 0.4244, 0.6661], ["N", "2i", 0.0807, 0.669, 0.6765], ["N", "2i", 0.1982, 0.6416, 0.8804]], "relaxed_in": "r²SCAN+rVV10", "starting_structure": "a measured one from the Crystallography Open Database"}, "values": {"sites": {"C1": {"Vzz_1e21_V_per_m2": -2.63, "asymmetry": 0.13}, "C2": {"Vzz_1e21_V_per_m2": -2.59, "asymmetry": 0.03}, "C3": {"Vzz_1e21_V_per_m2": 2.39, "asymmetry": 0.39}, "C4": {"Vzz_1e21_V_per_m2": -2.16, "asymmetry": 0.43}, "C5": {"Vzz_1e21_V_per_m2": 2.25, "asymmetry": 0.39}, "C6": {"Vzz_1e21_V_per_m2": 2.88, "asymmetry": 0.05}, "C7": {"Vzz_1e21_V_per_m2": 2.97, "asymmetry": 0.08}, "C8": {"Vzz_1e21_V_per_m2": 2.97, "asymmetry": 0.23}, "H1": {"Vzz_1e21_V_per_m2": 1.83, "asymmetry": 0.15, "isotope": "2H", "quadrupole_coupling_size_MHz": 0.127, "highest_NQR_line_MHz": 0.1}, "H2": {"Vzz_1e21_V_per_m2": 2.86, "asymmetry": 0.06, "isotope": "2H", "quadrupole_coupling_size_MHz": 0.197, "highest_NQR_line_MHz": 0.151}, "H3": {"Vzz_1e21_V_per_m2": 3.56, "asymmetry": 0.13, "isotope": "2H", "quadrupole_coupling_size_MHz": 0.246, "highest_NQR_line_MHz": 0.192}, "H4": {"Vzz_1e21_V_per_m2": 3.27, "asymmetry": 0.14, "isotope": "2H", "quadrupole_coupling_size_MHz": 0.226, "highest_NQR_line_MHz": 0.177}, "H5": {"Vzz_1e21_V_per_m2": 2.52, "asymmetry": 0.15, "isotope": "2H", "quadrupole_coupling_size_MHz": 0.174, "highest_NQR_line_MHz": 0.137}, "H6": {"Vzz_1e21_V_per_m2": 2.93, "asymmetry": 0.07, "isotope": "2H", "quadrupole_coupling_size_MHz": 0.203, "highest_NQR_line_MHz": 0.156}, "H7": {"Vzz_1e21_V_per_m2": 2.86, "asymmetry": 0.07, "isotope": "2H", "quadrupole_coupling_size_MHz": 0.197, "highest_NQR_line_MHz": 0.151}, "H8": {"Vzz_1e21_V_per_m2": 2.8, "asymmetry": 0.07, "isotope": "2H", "quadrupole_coupling_size_MHz": 0.194, "highest_NQR_line_MHz": 0.149}, "O1": {"Vzz_1e21_V_per_m2": -13.1, "asymmetry": 0.8, "isotope": "17O", "quadrupole_coupling_size_MHz": 8.11, "highest_NQR_line_MHz": 2.22}, "O2": {"Vzz_1e21_V_per_m2": -13.0, "asymmetry": 0.5, "isotope": "17O", "quadrupole_coupling_size_MHz": 8.03, "highest_NQR_line_MHz": 2.3}, "O3": {"Vzz_1e21_V_per_m2": -12.7, "asymmetry": 0.53, "isotope": "17O", "quadrupole_coupling_size_MHz": 7.89, "highest_NQR_line_MHz": 2.25}, "N1": {"Vzz_1e21_V_per_m2": 3.75, "asymmetry": 0.64, "Vzz_axis": "at 87° to the line to its nearest atom, an H", "isotope": "14N", "quadrupole_coupling_size_MHz": 1.85, "highest_NQR_line_MHz": 1.69}, "N2": {"Vzz_1e21_V_per_m2": -3.77, "asymmetry": 0.92, "Vzz_axis": "at 90° to the line to its nearest atom, an H", "isotope": "14N", "quadrupole_coupling_size_MHz": 1.86, "highest_NQR_line_MHz": 1.82}}}, "ground_state": {"method": "r²SCAN+rVV10", "program": "dft", "energy_above_hull_meV_per_atom": 156, "magnetic_order": "none"}, "notes_on_the_results": {"notes": ["By Löwdin's projections, N1's p orbital along the axis of Vzz holds 1.17 electrons, and the two across it 1.40 each on average; N2's p orbital along the axis of Vzz holds 1.46 electrons, and the two across it 1.26 each on average. These counts move charge from anions to cations, so they compare only between sites with like neighbours, and to about 0.03 electron. In our tests such counts followed large changes of a gradient, but not always those of about 10%.", "Where the asymmetry is near 1, Vzz's sign and axis say little."]}, "run_times": {"this_property": ["r²SCAN+rVV10 single point with electric field gradients (42 atoms, 112 k-points): 12 s on 16 vCPUs (AMD EPYC).", "r²SCAN+rVV10 single point (42 atoms, 112 k-points): 33 s on 16 vCPUs (Intel Xeon).", "Together these used 12 vCPU-minutes."]}}